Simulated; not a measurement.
{"formula": "Bi3SbO7", "space_group": "P-1", "property": "point defect", "of": {"defect": "Bi on Sb's site", "site": ["Sb", "1b", 0, 0, 0.5]}, "method": {"name": "r²SCAN supercell at one k-point, searched from several starting structures in PBEsol, corrected for its size, and set against HSE06's band edges", "program": "VASP 6.6.1, with our DFT code for the band edges and the permittivity, and pydefect 0.10.1 for the correction"}, "notes": ["The band edges are HSE06's, by our DFT code, 3.5 eV apart. Aligned by the mean electrostatic potential, HSE06's valence-band top lies 0.51 eV below r²SCAN's, and its conduction-band bottom 0.22 eV above r²SCAN's, whose gap is 2.80 eV with the supercell's settings. These values leave out spin–orbit coupling, which narrows the ground state's gap by 0.25 eV. Unless it is said below, a deep level stays put while those edges move, so its depth changes by that edge's shift.", "An electron that might trap itself beside it wasn't sought. This Bi has no valence electron left to give once the defect's charge is 0, so at +2 the further holes are on the host's atoms. Only the nearest neighbours are listed, so longer bonds may be left out.", "The remaining notes are on the crystal's structure and ground state.", "With spin–orbit coupling a gap in r²SCAN is usually too narrow, so it needn't be nearer the real one than the gap without."], "caution": "Some of these results are doubtful; see the notes after them.", "structure": {"cell": {"a": 6.643, "b": 7.032, "c": 7.62, "alpha": 73.5, "beta": 89.24, "gamma": 75.84}, "sites": [["Bi", "2i", 0.2611, 0.543, 0.3678], ["Bi", "2i", 0.2647, 0.4962, 0.8777], ["Bi", "2i", 0.4883, 0.009, 0.2557], ["Sb", "1a", 0, 0, 0], ["Sb", "1b", 0, 0, 0.5], ["O", "2i", 0.0942, 0.9279, 0.2687], ["O", "2i", 0.1118, 0.7026, 0.6189], ["O", "2i", 0.1141, 0.7017, 0.0355], ["O", "2i", 0.2738, 0.0576, 0.524], ["O", "2i", 0.2741, 0.0499, 0.9424], ["O", "2i", 0.4703, 0.3775, 0.1839], ["O", "2i", 0.4722, 0.3381, 0.6371]], "relaxed_in": "r²SCAN", "starting_structure": "a measured one from the Crystallography Open Database"}, "values": {"stable_charges": null, "transition_levels": null, "formation_energy_with_fermi_level_at_valence_band_top_eV": null, "formation_energy_with_fermi_level_in_mid_gap_eV": null}, "ground_state": {"method": "r²SCAN", "program": "our DFT code", "energy_above_hull_meV_per_atom": 0, "magnetic_order": "none"}, "notes_on_the_results": {"notes": ["Charges from +2 to −2 were calculated, in a supercell of 66 atoms whose images lie 10.0 Å apart. There, at one mean-value k-point, away from Γ, VASP relaxed 18 defect structures with PBEsol, and then, with r²SCAN, the best at each charge that the defect held. A relaxation stops, often at its first step in the second functional, once it is predicted to gain under 4 meV more in the first or 8 meV in the second, and that gain is counted. One that runs out of steps may have up to 50 meV left. The size correction (after Kumagai and Oba) uses a static permittivity of 18 to 54 by axis. Of two sites it is on the one that is lowest at a charge of 0, by 0.02 eV in PBEsol. Its other charges were started only there, and on another site its levels may differ.", "The defect's levels aren't settled, since the search for a trapped hole found only one that has at most a quarter of its orbital on any one atom, and whose depth this method can't give. Such a carrier can still be a small polaron that one atom shares with its neighbours. By r²SCAN or r²SCAN+rVV10, with the self-interaction taken out, most that we examined had over two thirds of their orbital on seven atoms.", "What follows is what came out all the same, and none of it is settled. As the Fermi level rises through the gap, the defect's charge goes from +2 to 0, then −2. (+2/0) isn't settled: at a charge of +1, its electron might trap itself in so polar a crystal, and no distortion that would trap it was calculated. Whatever that state's energy, the charges +2 and 0 cross 0.63 eV above the valence-band top and 2.89 eV below the conduction-band bottom. The charge of 0 may not be stable at all, since the state at a charge of +1 may lie lower. (0/−2) lies 1.59 eV above the valence-band top and 1.93 eV below the conduction-band bottom. It takes more than one electron at once (negative U), and there the charge −1 lies 0.25 eV higher.", "At a charge of 0, it has 6 O at 2.09 to 2.12 Å, where Sb had 6 O at 1.98 to 2.02 Å. At a charge of +2, it has 6 O at 2.09 to 2.17 Å, where Sb had 6 O at 1.98 to 2.02 Å. At a charge of −2, it has 6 O at 2.26 to 2.41 Å, where Sb had 6 O at 1.98 to 2.02 Å.", "Formation energy, not settled: 0.70 eV with the Fermi level in mid-gap (−0.23 eV at the valence-band top and −2.83 eV at the conduction-band bottom), under the conditions of growth that favour the defect most, with chemical potentials, counted from the elements at 0 K, of −1.56 eV for Bi and −3.28 eV for Sb, in equilibrium with O₂ gas at 1000 K and 1 bar and solid Bi₂O₃ from the Materials Project. Under the conditions that favour it least, it costs 1.38 eV more. Where the energy is below zero, the defect would form until it had moved the Fermi level.", "At a charge of −1 the defect can capture a hole from the valence-band top, which frees 1.84 eV. Its luminescence isn't settled, since its levels aren't, so these numbers are only for information. The atoms then move, by 5.5 amu^½ Å in mass-weighted distance, and give 1.04 eV to phonons, so the emission peaks at 0.80 eV. Of that relaxation, 0.29 eV is the correction for the cell's size, mostly for the ions' polarisation beyond it. The motion and its forces are only those within the cell. By the forces that set off that motion, the phonons' mean energy is 53 meV, and so the Huang–Rhys factor is 20. That makes the band 0.55 eV wide at half its height in the cold, and 0.63 eV at 300 K. The two states' parabolas cross 0.15 eV up, which is the classical barrier to capture without light. Any error in HSE06's gap passes into these energies. This capture is at the level (0/−1), 1.84 eV above the valence-band top and 1.68 eV below the conduction-band bottom. That isn't among the levels above, since the state at a charge of −1 misses being stable by 0.25 eV where it comes nearest. In that state, with one unpaired electron and 90% of the atoms' spin on one Bi and six O, it has 6 O at 2.21 to 2.24 Å, where Sb had 6 O at 1.98 to 2.02 Å.", "These further numbers aren't settled. At a charge of +1 the search for a trapped hole found one that is bound by 0.48 eV, but only 23% of it lies on its leading atom. The distortion that traps the hole costs 0.65 eV, so that its light would peak at 2.40 eV. With a calculated band mass of 0.77 free-electron masses, a hydrogen-like model would bind the electron at a charge of +1 by roughly 0.036 eV.", "The remaining notes are on the crystal's structure and ground state.", "Without spin–orbit coupling, a wide gap in r²SCAN of an oxide of Bi is typically within about 10% of the measured edge of absorption."], "on_the_method": {"known_error": "This sort of defect wasn't checked systematically, but donors' levels deeper than 0.1 eV were 0.4 eV from measured ones on average, and anion vacancies' 0.6 eV; formation energies were 0.5 eV off for Schottky and Frenkel pairs, nearly all in halides, and a like calculation of neutral oxygen vacancies was 0.8 eV off."}}, "run_times": {"this_property": ["Our DFT code, r²SCAN single point (22 atoms, 36 k-points): 13 s on 4 vCPUs (Intel Xeon 6975P-C).", "Our DFT code, HSE06 single point with band energies (22 atoms, 36 k-points, bands at 3 k-points): 4.4 min on 16 vCPUs (AMD EPYC).", "Our DFT code, r²SCAN single point with band energies (22 atoms, 60 k-points, bands at 4 k-points): 10 s on 16 vCPUs (AMD EPYC).", "Our DFT code, r²SCAN DFPT Γ-point phonons, permittivity and Born charges with their ground state (22 atoms, 48 k-points, further k-points of its own for the field's response): 2.1 min on 16 vCPUs (AMD EPYC).", "pydefect, finite-size charge corrections, 23 runs: 2 to 5 s each on 4 vCPUs (AMD EPYC), summing to 64 s.", "Its runs, timed or not, include those on the perfect crystal, and any on an element, but not those behind its hull of competing phases."]}}